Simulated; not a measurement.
{"layers_of": "CH3C", "formula": "C2H3", "series": "Only the coverage changes.", "face": "RhAl(110)", "about": "Part of a network of reactions for the thermal atomic layer deposition of RhAl on itself. The slab was cut from the crystal at rev-vdW-DF2's lattice (a = 2.990 Å), and is 6.4 Å thick, with its lowest 50% of atoms held and Al and Rh outermost. In rev-vdW-DF2 it had the lowest surface energy of 8 endings of 5 low-index faces that aren't polar, each in its smallest cell, at chemical potentials midway between those of the film's equilibria with its two neighbouring solids. In rev-vdW-DF2's tests of this slab with Cl, CO and an adatom, a finer k-mesh than the energies' moved an energy of adsorption by up to 0.04 eV (2.3%), a wider cell (where the site was the same) by 0.009 eV (0.5%), and more held layers by 0.06 eV (3.7%), where the percentages are of those energies' mean size.", "method": "Plane-wave PAW DFT in our DFT code. rev-vdW-DF2 made the structures and vibrations, from starts that learned potentials proposed, and r²SCAN+rVV10, optB88-vdW and RPBE are single points on those structures. optB88-vdW is close kin to rev-vdW-DF2, so their agreement shows little. RPBE has no dispersion, so it binds large fragments too weakly, to the slab and to each other. A star marks what is adsorbed. Energies are electronic, with no zero-point energy unless they say so. PET-MAD ran with D3 dispersion. The slab is Al32Rh32, with its lowest 32 atoms held, in a cell of 1.01 nm² by 22.5 Å, with a dipole correction. Its k-mesh is 2×2 shifted for structures and 3×3 for energies, which are extrapolated from a Gaussian smearing of 0.2 eV. Each energy had a search for lower electronic states. rev-vdW-DF2's also tested for a magnet, and the other methods have spin only where it found one. Each layer is the lowest that was found with every copy whole and touching the slab, and with no atom of the slab over about 1.8 Å from its site. It has to repeat with the cell, so an order that doesn't fit is missed. Copies may not come within bonding distance, of about 1.25 single bonds, except by metal, Si or B atoms, or as bare P. Nothing here tests a layer against breaking up, or against a compound of the film.", "known_errors": ["Against 9 binding energies of H, O and small molecules on Ru, Rh and Ir, derived from measurements, the mean absolute error was 0.33 eV (29% of the mean size) in rev-vdW-DF2, 0.49 (43%) in r²SCAN+rVV10, 0.33 (29%) in optB88-vdW and 0.29 (25%) in RPBE. In rev-vdW-DF2, all of them were too strong. RPBE's error is mostly that of NH₃ and two alkanes, which it binds too weakly or not at all. In rev-vdW-DF2, 7 differences between them of over 0.2 eV (0.61 on average) were 25% off, and 100% had the right sign. So rev-vdW-DF2 missed our pass mark (0.2 eV and 25%, with differences under 50% off and 85% right in sign). Trends between faces are barely tested. No measured case had a halogen, a precursor or a large ligand, or was on Mo or a compound.", "Against the 7 densest layers seen in vacuum on Ru and Rh, the mean absolute error was 0.10 of a layer (17% of the mean size) in rev-vdW-DF2, 0.14 (23%) in r²SCAN+rVV10, 0.10 (17%) in optB88-vdW and 0.08 (14%) in RPBE. Ours end where one more molecule binds by under 30 kT, partly at assumed temperatures, and Cl's and Br's were 56% and 31% too dense in rev-vdW-DF2, though slow sticking may limit the measured ones. Against 2 measured falls of binding with coverage on Ru, the mean absolute error was 0.18 eV (41% of the mean size) in rev-vdW-DF2, 0.15 (34%) in r²SCAN+rVV10, 0.18 (40%) in optB88-vdW and 0.07 (16%) in RPBE. So rev-vdW-DF2 met our pass mark (20% in the layers, and 0.2 eV and 50% in the falls). No measured case was of a large ligand, or on Mo or a compound.", "For 42 random fragments and faces, a search twice as long from another seed differed by 0.010 eV a copy on average over 216 counts (4% of their mean change with coverage), and 0.24 at worst, where no atom of the slab had moved by over 0.8 Å. Where one had, it was 0.037 eV a copy on average over 69 counts (11% of their mean change with coverage), and 0.23 at worst.", "In 54 random cases with no spin in the narrower cells, VASP's r²SCAN+rVV10 gave the changes in a copy's mean energy with coverage within 0.011 eV of this program's on average (2.4% of their mean size), and 0.05 eV at worst."], "search": "At each count the learned potential PET-MAD began 64 to 96 relaxations, of ordered and random arrangements and of changes to the lowest. Another learned potential also ranked the lowest, with short anneals. DFT relaxed up to 4 of each count, and a lower one may exist.", "reaction": "2 CH4(g) → CH3C* + 2.5 H2(g)", "how_to_read": "A further copy's energy is the mean for those added since the row before. Structures have z from the clean slab's highest atom, and leave out H. Distances between copies leave out H. Only the last listed copy vibrates, with everything else still, and it needn't be a typical one.", "clean_face_in_rev-vdW-DF2": {"sides_Å": [[10.36, 0.0], [-3.45, 9.76]], "repeats_of_its_smallest_cell": 8, "work_function_eV": 5.05, "highest_atoms_Å": "Al 6.90 6.10 -2.19; Al 1.73 6.10 -2.19; Al 5.18 3.66 -2.19; Al 8.63 1.22 -2.19; Al 0.00 3.66 -2.19; Al 3.45 1.22 -2.19; Al 3.45 8.54 -2.19; Al -1.73 8.54 -2.19; Rh 4.32 6.10 -2.25; Rh -0.86 6.10 -2.25; Rh 2.59 3.66 -2.25; Rh 6.04 1.22 -2.25; Rh 7.77 3.66 -2.25; Rh 0.86 1.22 -2.25; Rh 0.86 8.54 -2.25; Rh 6.04 8.54 -2.25; Al 5.18 7.32 0.00; Al 0.00 7.32 0.00; Al 3.45 4.88 0.00; Al 6.91 2.44 0.00; Al -1.72 4.88 0.00; Al 1.73 2.44 0.00; Al 5.18 0.00 0.00; Al 0.00 0.00 0.00; Rh 6.04 4.88 -0.18; Rh 0.87 4.88 -0.19; Rh 4.32 2.44 -0.19; Rh 7.77 0.00 -0.19; Rh -0.86 2.44 -0.18; Rh 2.59 0.00 -0.19; Rh 2.59 7.32 -0.19; Rh -2.59 7.32 -0.19"}, "layers": [{"copies": 1, "per_nm²": 1.0, "each_further_copy_eV": {"rev-vdW-DF2": 2.18, "r²SCAN+rVV10": 2.37, "optB88-vdW": 2.24, "RPBE": 2.78, "range": "0.60 eV, 25% of their mean size (0.19 eV without RPBE)", "signs": "agree"}, "in_rev-vdW-DF2": {"copies_by_their_bonds": {"C to 2 Rh": 1}, "bonds_to_the_slab_Å": {"C–Rh": "1.96"}, "mean_bader_charge_e": -0.37, "work_function_eV": 4.57, "largest_move_of_a_slab_atom_Å": 0.16, "the_last_copy's_wavenumbers_cm-1": "44 66 155 236 399 438 887 960 1126 1316 1371 1395 2897 2957 2989", "structure_Å": "C 1.71 6.11 1.33; C 1.73 6.10 2.80"}}, {"copies": 2, "per_nm²": 2.0, "each_further_copy_eV": {"rev-vdW-DF2": 2.24, "r²SCAN+rVV10": 2.4, "optB88-vdW": 2.31, "RPBE": 2.85, "range": "0.61 eV, 25% of their mean size (0.16 eV without RPBE)", "signs": "agree"}, "mean_of_all_copies_eV": {"rev-vdW-DF2": 2.21, "r²SCAN+rVV10": 2.39, "optB88-vdW": 2.28, "RPBE": 2.82}, "in_rev-vdW-DF2": {"copies_by_their_bonds": {"C to 2 Rh": 2}, "bonds_to_the_slab_Å": {"C–Rh": "1.96 to 1.97"}, "to_the_nearest_other_copy_Å": "5.17", "mean_bader_charge_e": -0.39, "work_function_eV": 4.13, "largest_move_of_a_slab_atom_Å": 0.17, "the_last_copy's_wavenumbers_cm-1": "42 67 159 228 402 446 894 963 1126 1312 1381 1394 2898 2954 2985", "structure_Å": "C 3.48 1.20 1.33; C 3.46 1.21 2.81; C 1.75 6.08 1.33; C 1.74 6.09 2.81"}}, {"copies": 4, "per_nm²": 4.0, "each_further_copy_eV": {"rev-vdW-DF2": 2.55, "r²SCAN+rVV10": 2.8, "optB88-vdW": 2.46, "RPBE": 3.34, "range": "0.88 eV, 32% of their mean size (0.34 eV without RPBE)", "signs": "agree"}, "mean_of_all_copies_eV": {"rev-vdW-DF2": 2.38, "r²SCAN+rVV10": 2.59, "optB88-vdW": 2.37, "RPBE": 3.08}, "in_rev-vdW-DF2": {"copies_by_their_bonds": {"C to 1 Al and 2 Rh": 2, "C to 2 Al and 2 Rh": 2}, "bonds_to_the_slab_Å": {"C–Al": "1.99 to 2.00", "C–Rh": "2.07 to 2.31"}, "to_the_nearest_other_copy_Å": "4.09 to 5.14", "mean_bader_charge_e": -1.05, "work_function_eV": 4.24, "largest_move_of_a_slab_atom_Å": 0.26, "the_last_copy_is_bonded": "C to 2 Al and 2 Rh", "the_last_copy's_wavenumbers_cm-1": "50 127 143 308 325 494 969 987 1016 1335 1417 1418 2897 2948 2960", "structure_Å": "C 4.04 0.80 1.20; C 3.79 0.95 2.66; C 1.14 6.52 1.20; C 1.37 6.37 2.66; C 6.04 8.55 0.98; C 6.03 8.54 2.51; C 7.77 3.67 1.01; C 7.76 3.65 2.53"}}, {"copies": 5, "per_nm²": 4.9, "each_further_copy_eV": {"rev-vdW-DF2": 2.47, "r²SCAN+rVV10": 2.78, "optB88-vdW": 2.46, "RPBE": 3.36, "range": "0.90 eV, 33% of their mean size (0.32 eV without RPBE)", "signs": "agree"}, "mean_of_all_copies_eV": {"rev-vdW-DF2": 2.4, "r²SCAN+rVV10": 2.63, "optB88-vdW": 2.39, "RPBE": 3.13}, "in_rev-vdW-DF2": {"copies_by_their_bonds": {"C to 1 Al and 2 Rh": 4, "C to 2 Al and 2 Rh": 1}, "bonds_to_the_slab_Å": {"C–Al": "1.97 to 2.00", "C–Rh": "2.06 to 2.26"}, "to_the_nearest_other_copy_Å": "3.09 to 5.03", "mean_bader_charge_e": -0.91, "work_function_eV": 4.13, "largest_move_of_a_slab_atom_Å": 0.26, "the_last_copy_is_bonded": "C to 1 Al and 2 Rh", "the_last_copy's_wavenumbers_cm-1": "128 152 193 332 384 405 941 956 1088 1326 1397 1401 2889 2941 2949", "structure_Å": "C 6.05 8.55 0.98; C 6.03 8.53 2.51; C 5.86 3.25 1.21; C 5.80 3.51 2.68; C -0.68 4.08 1.21; C -0.62 3.82 2.68; C 4.07 0.72 1.21; C 3.81 0.69 2.68; C 1.11 6.61 1.21; C 1.37 6.64 2.68"}}, {"copies": 6, "per_nm²": 5.9, "each_further_copy_eV": {"rev-vdW-DF2": 2.79, "r²SCAN+rVV10": 2.89, "optB88-vdW": 2.95, "RPBE": 3.67, "range": "0.88 eV, 29% of their mean size (0.16 eV without RPBE)", "signs": "agree"}, "mean_of_all_copies_eV": {"rev-vdW-DF2": 2.46, "r²SCAN+rVV10": 2.67, "optB88-vdW": 2.48, "RPBE": 3.22}, "in_rev-vdW-DF2": {"copies_by_their_bonds": {"C to 1 Al and 2 Rh": 5, "C to 2 Al and 2 Rh": 1}, "bonds_to_the_slab_Å": {"C–Al": "1.94 to 2.29", "C–Rh": "1.92 to 2.18"}, "to_the_nearest_other_copy_Å": "3.08 to 3.48", "mean_bader_charge_e": -0.76, "work_function_eV": 3.72, "largest_move_of_a_slab_atom_Å": 0.46, "the_last_copy_is_bonded": "C to 1 Al and 2 Rh", "the_last_copy's_wavenumbers_cm-1": "146 151 161 345 356 393 942 943 1095 1322 1385 1396 2873 2926 2930", "structure_Å": "C 1.21 6.25 1.37; C 0.98 6.42 2.82; C 8.32 1.66 1.37; C 8.08 1.82 2.82; C 4.11 0.75 1.18; C 3.88 0.92 2.64; C 3.50 8.51 1.05; C 3.57 8.46 2.57; C 0.63 3.22 1.31; C 0.62 3.22 2.80; C 6.28 6.55 1.20; C 6.46 6.42 2.67"}}, {"copies": 7, "per_nm²": 6.9, "each_further_copy_eV": {"rev-vdW-DF2": 2.86, "r²SCAN+rVV10": 3.11, "optB88-vdW": 2.87, "RPBE": 3.76, "range": "0.90 eV, 29% of their mean size (0.25 eV without RPBE)", "signs": "agree"}, "mean_of_all_copies_eV": {"rev-vdW-DF2": 2.52, "r²SCAN+rVV10": 2.73, "optB88-vdW": 2.54, "RPBE": 3.3}, "in_rev-vdW-DF2": {"copies_by_their_bonds": {"C to 1 Al and 2 Rh": 5, "C to 2 Al and 2 Rh": 2}, "bonds_to_the_slab_Å": {"C–Al": "1.94 to 2.41", "C–Rh": "1.93 to 2.19"}, "to_the_nearest_other_copy_Å": "3.11 to 3.34", "mean_bader_charge_e": -0.82, "work_function_eV": 3.68, "largest_move_of_a_slab_atom_Å": 0.48, "the_last_copy_is_bonded": "C to 2 Al and 2 Rh", "the_last_copy's_wavenumbers_cm-1": "114 190 236 325 352 497 965 992 1018 1333 1411 1416 2881 2938 2986", "structure_Å": "C 3.41 8.59 1.06; C 3.52 8.55 2.58; C 8.04 1.88 1.29; C 8.02 1.91 2.78; C 1.26 6.20 1.38; C 1.06 6.33 2.84; C 0.67 3.14 1.29; C 0.66 3.13 2.77; C 6.42 6.80 1.21; C 6.69 6.88 2.68; C 3.64 0.76 1.31; C 3.59 0.59 2.78; C 5.09 3.74 1.06; C 5.02 3.87 2.57"}}, {"copies": 8, "per_nm²": 7.9, "each_further_copy_eV": {"rev-vdW-DF2": 2.75, "r²SCAN+rVV10": 2.97, "optB88-vdW": 2.75, "RPBE": 3.87, "range": "1.12 eV, 36% of their mean size (0.22 eV without RPBE)", "signs": "agree"}, "mean_of_all_copies_eV": {"rev-vdW-DF2": 2.55, "r²SCAN+rVV10": 2.76, "optB88-vdW": 2.56, "RPBE": 3.37}, "in_rev-vdW-DF2": {"copies_by_their_bonds": {"C to 1 Al and 2 Rh": 6, "C to 2 Al and 2 Rh": 2}, "bonds_to_the_slab_Å": {"C–Al": "2.00 to 2.10", "C–Rh": "1.99 to 2.17"}, "to_the_nearest_other_copy_Å": "2.93 to 3.23", "mean_bader_charge_e": -0.81, "work_function_eV": 3.64, "largest_move_of_a_slab_atom_Å": 0.48, "the_last_copy_is_bonded": "C to 1 Al and 2 Rh", "the_last_copy's_wavenumbers_cm-1": "241 256 377 387 393 401 946 958 1133 1326 1407 1410 2908 2961 2979", "structure_Å": "C -1.74 8.55 1.02; C -1.79 8.54 2.54; C 3.44 8.55 1.02; C 3.38 8.54 2.54; C 8.30 1.67 1.36; C 8.35 1.62 2.83; C 0.91 6.43 1.28; C 0.86 6.50 2.76; C 0.66 3.26 1.34; C 0.59 3.36 2.81; C 6.08 6.43 1.28; C 6.04 6.49 2.76; C 3.12 1.67 1.36; C 3.17 1.62 2.83; C 5.83 3.25 1.34; C 5.77 3.36 2.81"}}, {"copies": 9, "per_nm²": 8.9, "each_further_copy_eV": {"rev-vdW-DF2": 3.61, "r²SCAN+rVV10": 3.82, "optB88-vdW": 3.45, "RPBE": 4.85, "range": "1.40 eV, 36% of their mean size (0.37 eV without RPBE)", "signs": "agree"}, "mean_of_all_copies_eV": {"rev-vdW-DF2": 2.67, "r²SCAN+rVV10": 2.88, "optB88-vdW": 2.66, "RPBE": 3.54}, "in_rev-vdW-DF2": {"copies_by_their_bonds": {"C to 1 Al and 2 Rh": 7, "C to 2 Al and 2 Rh": 2}, "bonds_to_the_slab_Å": {"C–Al": "1.93 to 2.01", "C–Rh": "2.04 to 2.35"}, "to_the_nearest_other_copy_Å": "2.88 to 3.16", "mean_bader_charge_e": -0.85, "work_function_eV": 3.77, "largest_move_of_a_slab_atom_Å": 0.42, "the_last_copy_is_bonded": "C to 2 Al and 2 Rh", "the_last_copy's_wavenumbers_cm-1": "217 273 302 349 386 478 947 985 1070 1329 1417 1436 2896 2978 3016", "structure_Å": "C 8.13 1.72 1.30; C 8.31 1.80 2.77; C 7.37 5.75 1.17; C 7.36 5.68 2.66; C -0.94 8.16 1.22; C -0.75 8.13 2.69; C 2.81 8.94 1.21; C 2.71 8.87 2.69; C 4.10 6.01 1.18; C 3.89 6.02 2.68; C 2.80 1.63 1.29; C 2.76 1.53 2.77; C 0.52 3.39 1.23; C 0.50 3.77 2.66; C 5.61 3.16 1.30; C 5.47 3.03 2.76; C 9.64 -1.04 1.30; C 9.77 -0.96 2.79"}}, {"copies": 10, "per_nm²": 9.9, "each_further_copy_eV": {"rev-vdW-DF2": 3.55, "r²SCAN+rVV10": 3.66, "optB88-vdW": 3.63, "RPBE": 4.85, "range": "1.30 eV, 33% of their mean size (0.11 eV without RPBE)", "signs": "agree"}, "mean_of_all_copies_eV": {"rev-vdW-DF2": 2.76, "r²SCAN+rVV10": 2.96, "optB88-vdW": 2.76, "RPBE": 3.67}, "in_rev-vdW-DF2": {"copies_by_their_bonds": {"C to 1 Al and 2 Rh": 8, "C to 2 Al and 2 Rh": 2}, "bonds_to_the_slab_Å": {"C–Al": "1.93 to 2.00", "C–Rh": "2.04 to 2.31"}, "to_the_nearest_other_copy_Å": "2.79 to 3.15", "mean_bader_charge_e": -0.82, "work_function_eV": 3.64, "largest_move_of_a_slab_atom_Å": 0.37, "the_last_copy_is_bonded": "C to 1 Al and 2 Rh", "the_last_copy's_wavenumbers_cm-1": "270 330 362 376 419 445 922 955 1125 1327 1404 1420 2959 3004 3043", "structure_Å": "C -1.09 8.24 1.30; C -1.11 8.35 2.77; C 7.45 5.72 1.13; C 7.65 5.61 2.60; C 4.23 5.94 1.25; C 4.29 5.88 2.75; C 2.91 8.93 1.12; C 2.70 9.04 2.59; C 2.86 1.62 1.26; C 2.90 1.54 2.74; C 0.60 3.26 1.26; C 0.56 3.34 2.74; C 5.67 3.12 1.27; C 5.51 2.98 2.73; C 1.09 6.41 1.30; C 1.11 6.29 2.77; C 6.12 8.71 1.25; C 6.06 8.76 2.75; C 8.14 1.76 1.27; C 8.31 1.90 2.73"}}, {"copies": 12, "per_nm²": 11.9, "each_further_copy_eV": {"rev-vdW-DF2": 6.13, "r²SCAN+rVV10": 6.31, "optB88-vdW": 6.2, "RPBE": 7.57, "range": "1.44 eV, 22% of their mean size (0.18 eV without RPBE)", "signs": "agree"}, "mean_of_all_copies_eV": {"rev-vdW-DF2": 3.32, "r²SCAN+rVV10": 3.52, "optB88-vdW": 3.33, "RPBE": 4.32}, "in_rev-vdW-DF2": {"copies_by_their_bonds": {"C to 1 Al and 2 Rh": 8, "C to 2 Al and 2 Rh": 4}, "bonds_to_the_slab_Å": {"C–Al": "1.95 to 2.08", "C–Rh": "2.05 to 2.41"}, "to_the_nearest_other_copy_Å": "2.68 to 3.02", "mean_bader_charge_e": -0.81, "work_function_eV": 3.06, "largest_move_of_a_slab_atom_Å": 0.29, "the_last_copy_is_bonded": "C to 2 Al and 2 Rh", "the_last_copy's_wavenumbers_cm-1": "244 338 368 401 450 510 881 924 1154 1314 1421 1442 2952 3096 3182", "structure_Å": "C 2.31 5.68 1.24; C 2.40 5.62 2.70; C 3.95 8.16 1.27; C 3.80 8.11 2.73; C 2.91 1.59 1.24; C 2.88 1.51 2.71; C 4.64 4.06 1.24; C 4.69 4.05 2.70; C 9.16 0.82 1.20; C 9.02 0.70 2.65; C 0.59 3.27 1.28; C 0.49 3.36 2.74; C 6.38 6.50 1.28; C 6.58 6.39 2.74; C 7.95 3.75 1.27; C 7.92 3.59 2.72; C 0.80 8.46 1.21; C 0.81 8.52 2.69; C 6.07 1.32 1.23; C 5.99 1.27 2.71; C -2.32 8.95 1.24; C -2.44 9.03 2.70; C -0.94 5.99 1.23; C -0.83 6.20 2.67"}}], "denser_layers": "The search stopped once further copies bound over 3.5 eV more weakly than a lone one on PET-MAD. Beyond 10 in the cell further copies bind over 3.5 eV more weakly than a lone one in rev-vdW-DF2, so those rows are forced packings. A real layer may saturate well before that.", "lower_structures": ["In rev-vdW-DF2, with 12 in the cell, a start in which two copies came within bonding distance ended 2.16 eV a cell lower, so that layer is at best metastable."], "whether_the_methods_agree_on_further_copies": {"margin_eV": 0.05, "on_each_member's_sign": {"agree": 10, "disagree": 0}, "on_each_pair's_order": {"agree": 39, "disagree": 4, "too_close_to_tell": 2}}, "run_times": ["a search for a fragment's layers with the learned potential PET-MAD (124 atoms): 2,872 s on 16 vCPUs (AMD EPYC).", "anneals by molecular dynamics, and relaxations with a learned potential, and not DFT, 10 runs (69 to 124 atoms): 42 to 138 s each on one shared H100.", "relaxations with a learned potential, and not DFT, 10 runs (69 to 124 atoms): 1 to 3 s each on one shared H100.", "rev-vdW-DF2 relaxation of a slab in our DFT code, 39 runs (64 to 124 atoms): 21 to 240 s each on 16 vCPUs (AMD EPYC).", "rev-vdW-DF2 single point on a slab in our DFT code, with a search for lower electronic states, 12 runs (64 to 124 atoms): 12 to 299 s each on 16 vCPUs (AMD EPYC).", "r²SCAN+rVV10 single point on a slab in our DFT code, with a search for lower electronic states, 11 runs (64 to 124 atoms): 55 to 145 s each on 16 vCPUs (AMD EPYC).", "optB88-vdW single point on a slab in our DFT code, with a search for lower electronic states, 11 runs (64 to 124 atoms): 19 to 47 s each on 16 vCPUs (AMD EPYC).", "RPBE single point on a slab in our DFT code, with a search for lower electronic states, 11 runs (64 to 124 atoms): 16 to 35 s each on 16 vCPUs (AMD EPYC).", "rev-vdW-DF2 force constants of an adsorbate by finite differences in our DFT code, 10 runs (69 to 124 atoms): 301 to 496 s each on 16 vCPUs (AMD EPYC)."]}